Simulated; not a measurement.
{"formula": "Na3VO3S", "space_group": "R3c", "property": "spontaneous polarisation and its reversal", "method": {"name": "r²SCAN, by the Berry phase along a path from a relaxed non-polar structure, at 0 K", "program": "The DFT code, with our own scripts for that structure, the path, the branch and the barrier", "known_error": "In our tests on 22 ferroelectric phases, the polarisation at 0 K was typically 28% from the one measured at finite temperature and usually too high, by half or more in all five with barriers under 5 meV per atom. At worst it was 6.6 times the measured one in SrBi₂Ta₂O₉ and 3.5 times in Sn₂P₂S₆, or 1.9 and 2.3 times other published values, which we took up only after seeing those misses. No measurement tests the barrier or the field."}, "notes": ["The polarisation is the change from the reference, a non-polar structure halfway to the reversed crystal, on the one branch that the Berry phase follows over 6 points of a path from there to the crystal, which are interpolated and not relaxed. It is the charge that this route carries, and one that moves other atoms, or turns whole molecules, can give another size or the opposite sign.", "The reference was relaxed with its symmetry held, and is given with its own axes, origin and order of sites.", "The shifts of the crystal's sites run from the reference to the crystal, and are measured from the mean of the O atoms.", "The reference is the top of the path. Another route could be easier.", "The ideal field comes from the path's steepest slope of the energy against the polarisation, with the whole crystal turning over at once. Real crystals switch at far lower fields, by moving the walls between domains, if they don't break down first.", "The search went on to far references, which take a large shear, or a shift of over 1.2 Å for some atom or 0.56 Å as a root mean square.", "Of five far references that were found, DFT was given only the one that a learned potential, PET-OMat, chose after relaxing each itself. No value here is the potential's.", "The remaining notes are on the crystal's structure and ground state.", "In a chromate or an alkali metal's vanadate, the gap in r²SCAN can be too wide, as four were by 15 to 23% in our tests."], "structure": {"cell": {"a": 8.51, "c": 12.164}, "sites": [["Na", "18b", -0.0003, 0.309, 0], ["V", "6a", 0, 0, 0.2176], ["O", "18b", 0.0002, 0.1888, 0.1742], ["S", "6a", 0, 0, 0.4009]], "relaxed_in": "r²SCAN", "starting_structure": "a calculated one from the Materials Project"}, "values": {"spontaneous_polarisation_μC_per_cm2": 38.3, "switching_barrier_upper_bound_meV_per_atom": 147, "polar_well_depth_upper_bound_meV_per_atom": 147, "ideal_switching_field_upper_bound_MV_per_cm": 95.1, "its_components_along_the_axes_μC_per_cm2": {"c": 38.3}, "quanta_between_branches_μC_per_cm2": {"c": 76.6}, "shifts_along_the_polarisation_Å": {"Na": -0.09, "V": 0.53, "O": 0.0, "S": -0.28}, "reference_band_gap_eV": 1.57, "reference_energy_above_the_crystal_meV_per_atom": 147, "reference_structure": {"space_group": "R-3c", "cell": {"a": 8.936, "c": 10.893}, "sites": [["Na", "18e", 0.3388, 0, 0.25], ["V", "6a", 0, 0, 0.25], ["O", "18e", 0.8122, 0, 0.25], ["S", "6b", 0, 0, 0]]}}, "ground_state": {"method": "r²SCAN", "program": "dft", "energy_above_hull_meV_per_atom": 0, "magnetic_order": "none"}, "notes_on_the_results": {"notes": ["The path has a gap at every point that was calculated.", "A far one, in space group R-3c, lies 1671 meV per atom above the crystal. It gives no polarisation, since it has no gap, or one under 0.15 eV, in r²SCAN (whose gaps are usually too narrow)."]}, "run_times": {"this_property": ["r²SCAN relaxation, 3 runs (16 atoms): from 12 s (54 k-points, 4 steps) to 16 s (50 k-points, 7 steps) on 4 vCPUs (AMD EPYC), summing to 43 s.", "r²SCAN relaxation (16 atoms, 200 k-points, 5 steps): 11 s on 16 vCPUs (AMD EPYC).", "r²SCAN single point (16 atoms, 175 k-points): 14 s on 4 vCPUs (AMD EPYC).", "r²SCAN single point (16 atoms, 500 k-points): 11 s on 16 vCPUs (AMD EPYC).", "r²SCAN single point with band energies, 2 runs (16 atoms, 54 k-points): 10 s (bands at 9 k-points) and 13 s (bands at 36 k-points) on 4 vCPUs (AMD EPYC).", "r²SCAN single point with Berry-phase polarisation, 6 runs (16 atoms, 6×6×6 k-mesh): 53 to 61 s each on 4 vCPUs (AMD EPYC), summing to 5.8 min.", "The learned potential PET-OMat, screening of polarisation-switching paths (16 atoms, 5 paths): 29 s on 4 vCPUs (Intel Xeon).", "Together these used 36 vCPU-minutes."]}}